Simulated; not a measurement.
{"formula": "AmN", "space_group": "Fm-3m", "property": "magnetic ground state among collinear orders", "method": {"name": "r²SCAN", "program": "dft", "known_error": "On compounds of Ce, Yb and the actinides in our tests, it told rightly whether a magnet has a net moment or is an antiferromagnet in 29 of 41, and gave moments to 30 of 43 that have no magnetic order."}, "notes": ["The moments are spins alone, and a site's is that within a sphere whose radius is about 0.4 of its atom's shortest bond.", "The values with spin–orbit coupling rest on a further run, with no atom moved and the spins started along c. All the others leave it out.", "The polarisation is averaged over about 0.1 eV.", "Rough estimates, from structures that learned potentials relaxed, put some other structures of this formula higher, and DFT didn't calculate them.", "Nearly all the compounds of Am from which the hull is built are copies of like elements' compounds, so a missing competing phase is likelier than usual.", "A partly filled 5f shell has several states in r²SCAN, and a calculation can end in one that is up to 0.1 eV per atom above the lowest, with another gap and another ranking of the magnetic orders. In our tests, r²SCAN's volumes for metals with moments on americium ran from 4 to 15% too large. In our tests against measurement, r²SCAN bound trivalent americium too weakly, by about 0.8 eV for each Am atom, and tetravalent by 0.4. So it can make americium divalent where it really isn't.", "The moments on americium are the spins alone, without the orbital moment. In trivalent americium, the usual kind, the orbital moment cancels the spin, so americium may really have no moment.", "r²SCAN can give a metal moments that are too large, or that the real one lacks, and can choose the wrong order."], "caution": "Some of these results are doubtful; see the notes after them.", "structure": {"cell": {"a": 5.003}, "sites": [["Am", "4a", 0, 0, 0], ["N", "4b", 0.5, 0.5, 0.5]], "relaxed_in": "r²SCAN", "starting_structure": "a guess, made by putting other elements into another crystal's structure, with its cell estimated from like compounds, by learned potentials and a fit to DFT's volumes"}, "values": {"magnetic_order": "ferromagnetic", "kind_of_order_is_decided_in_this_method": false, "net_moment_μB_per_formula_unit": 6.0, "magnetisation_T": 2.23, "site_moments_μB": {"Am": 5.6, "N": -0.37}, "spin_polarisation_at_fermi_level_percent": 100, "whole_band_gap_of_the_insulating_spin_eV": 1.45, "with_spin_orbit": {"sizes_of_spin_moments_μB": {"Am": 5.38, "N": 0.32}, "net_spin_moment_μB_per_formula_unit": 5.83}, "without_it_on_the_same_k_points": {"sizes_of_spin_moments_μB": {"Am": 5.6, "N": 0.37}, "net_spin_moment_μB_per_formula_unit": 6.0}, "list_of_orders_from_another_structure_or_filling": [{"order": "parallel spins", "energy_meV_per_magnetic_atom": 0}, {"order": "spins opposed in 1/3 of the Am–Am pairs at 3.54 Å and 1/3 at 5.00 Å", "energy_meV_per_magnetic_atom": 129}, {"order": "spins opposed in 1/4 of the Am–Am pairs at 3.54 Å and half at 5.00 Å", "energy_meV_per_magnetic_atom": 139}, {"order": "spins opposed in half of the Am–Am pairs at 3.54 Å and all at 5.00 Å", "energy_meV_per_magnetic_atom": 227}]}, "ground_state": {"method": "r²SCAN", "program": "dft", "energy_above_hull_meV_per_atom": 0}, "notes_on_the_results": {"notes": ["By their coarse meshes of k-points, the list's energies can be several meV off.", "The runs in the list of orders had another structure, spin state or filling of the orbitals than the ground state, so their energies don't measure the coupling of its spins.", "The pairs that N bridges at over 140° are Am–N–Am at 5.00 Å (180°).", "This is the lowest state found from 14 collinear starts. The list's distances and energies, per Am, are from rougher runs with fewer k-points, on the structure relaxed from parallel spins. With the two compared states relaxed and with the full k-points, the best other state of short period (spins opposed in half of the pairs at 3.54 Å and all at 5.00 Å) lies 225 meV per Am higher. An order that turns over less often, as with two layers up and two down, or unevenly, as with one spin in four, lies closer to parallel spins, at +112 meV per Am with the full k-points, but isn't counted as the best other state. At least one more order whose period is longer than the shortest in its direction lies closer too, and isn't counted either. The list leaves out further states, from +232 up.", "It is a half-metal, with its gap in the minority spin. DFT can miss strong correlation in the 5f bands of americium, so the real states at the Fermi level may be quite different.", "Spin–orbit coupling takes the ground state's density of states at the Fermi level from 1.02 to 1.44 per eV per atom. So large a change may come from a sharp peak, and is then unreliable.", "Its orders lie further apart than couplings of spins could put them, mostly by their fillings of the 5f orbitals, so the order is in doubt."]}}